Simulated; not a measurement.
{"formula": "Ba2MgGa3Al4", "space_group": "P-4m2", "property": "orbital make-up of the electronic states", "method": {"name": "r²SCAN, with Löwdin's projections of the states", "program": "our DFT code", "known_error": "In our tests on 61 crystals, our DFT code and VASP agreed within 0.05 eV on a centre and 1 point on a share nine times in ten, but another choice of orbitals often changes a share by 10 to 60% of itself, and typically moves a centre by 0.1 eV, or by 0.3 for an early metal's d and 0.7 for a metal's p."}, "notes": ["Our DFT code projects the states on free atoms' orbitals, made orthogonal by Löwdin's method, and our own script averages over energy, so counts and shares are approximate.", "A shell's centre is the mean energy of the middle 80% of its filled states, over all its element's atoms, and its marks are the means around their 10% and 90% points. Its count includes its share of the bonds, so a formally empty shell has one too.", "Energies are from the Fermi level, and states are counted down to −17 eV. A shell may have gaps between its marks, so its centre is a mean and needn't be a level. Weight in a distant band can pull a mark far out, and the centre too.", "Densities of states are of both spins, and are converged to about 5%, except beside narrow peaks and in dips. Those at the Fermi level are averaged over about 0.1 eV, so beside a steep edge they take in its tail.", "The rest of the states lies in shells that aren't named, such as most elements' outer s, or in no orbital, as between the atoms. Most metals' empty p shells aren't projected on, so their neighbours' counts and shares take in part of that weight.", "The empty d shell of Ba is projected on for the shares, and not for the counts.", "The d shell of Ba is wide enough to take in part of the neighbours' states, so its weight at the Fermi level can be too high.", "These states are calculated without spin–orbit coupling, which would split Ba 5p."], "structure": {"cell": {"a": 4.547, "c": 11.352}, "sites": [["Ba", "2g", 0, 0.5, 0.258], ["Mg", "1a", 0, 0, 0], ["Ga", "1b", 0.5, 0.5, 0], ["Ga", "2g", 0, 0.5, 0.6277], ["Al", "1c", 0.5, 0.5, 0.5], ["Al", "1d", 0, 0, 0.5], ["Al", "2g", 0, 0.5, 0.8614]], "relaxed_in": "r²SCAN", "starting_structure": "a calculated one from the Alexandria database"}, "values": {"filled_shells": {"Ba 5p": {"electrons_per_atom": 5.9, "centre_eV": -13.59, "lower_mark_eV": -13.7, "upper_mark_eV": -12.4}, "Ga 4s": {"electrons_per_atom": 1.1, "centre_eV": -6.62, "lower_mark_eV": -8.6, "upper_mark_eV": -3.0}, "Ga 4p": {"electrons_per_atom": 2.6, "centre_eV": -2.79, "lower_mark_eV": -6.6, "upper_mark_eV": -0.8}, "Al 3p": {"electrons_per_atom": 2.4, "centre_eV": -2.82, "lower_mark_eV": -8.2, "upper_mark_eV": -0.6}}, "states_at_the_fermi_level_per_eV_per_atom": 0.24, "mean_states_per_eV_per_atom_in_ranges_from_the_fermi_level": {"−1.5 to 0 eV": 0.42, "−0.3 to 0 eV": 0.21, "0 to 0.3 eV": 0.26, "0 to 1.5 eV": 0.36}, "shares_at_the_fermi_level_percent": {"Al 3p": 38, "Ba 5d": 23, "Ga 4p": 21, "Ga 4s": 3, "the rest": 15}, "states_at_the_fermi_level_per_eV_per_atom_of_its_element": {"Ba 5d": 0.27, "Ga 4s": 0.025, "Ga 4p": 0.17, "Al 3p": 0.22}}, "ground_state": {"method": "r²SCAN", "program": "our DFT code", "energy_above_hull_meV_per_atom": 36, "magnetic_order": "none"}, "notes_on_the_results": {"notes": ["Within 1.5 eV of the Fermi level the density of states, per eV and atom and averaged over about 0.1 eV, is highest (0.61) at −1.05 eV. Within 1.5 eV of the Fermi level it is lowest (0.18) at +0.40 eV."]}, "run_times": {"this_property": ["Our DFT code, r²SCAN single point with density of states, 2 runs (10 atoms, 192 k-points, 1,350-point k-mesh for the density of states): 26 to 27 s each on 16 vCPUs (AMD EPYC).", "Of these, the runs added for the analysis of the shells (methods run: r²SCAN) used 7.2 vCPU-minutes.", "Of these, the runs added for the analysis of the Fermi level (methods run: r²SCAN) used 6.9 vCPU-minutes.", "A calculation may also rest on runs that weren't added for it."]}}